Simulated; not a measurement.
{"subject": "A step of wet etching: the Si–H bond of Si(SiH₃)(NH₂)(OH)–H, attacked in water by peracetic acid, as an oxidant, with 3 further water molecules", "context": "The cluster is a free molecule that stands for one site of silicon with nitrogen, with no lattice to hold it. The etchant is met in mixtures of HF, H₂O₂ and acetic acid. Clusters and etchants are crossed systematically, so this needn't be a workable etch, and one step's rate isn't a film's etch rate.", "cluster_smiles": "N[Si:1](O)([SiH3])[H:2]", "etchant_smiles": "[OH:3][O:4]C(C)=O", "numbered_atoms": "1 is the centre, 2 leaves it, and 3 or an atom like it attacks, and parts from 4. Protons on N, O, S and halogens are free to move, so the names are of the starting forms.", "total_charge": 0, "method": {"search": "A learned potential (OrbMol-v2), with a correction for the solvent that we fitted to DFT, searched at random for the complexes, intermediates and saddles, with protons passing directly or by way of the other molecules. It kept only paths on which the named etchant breaks the named bond, though a water may bind the centre too, and which leave the cluster's other bonds whole. So an attack by another of the molecules, on another bond or on a capping group may be faster. Most of that search ran on a quicker network that we taught to copy the potential, which then refined the lowest. All structures are closed shells, so no path by way of radicals, or of the solid's own electrons and holes, was searched.", "structures_and_vibrations": "B3LYP-D4 in PySCF, in a C-PCM continuum of water with SMD's radii (but at least 2 Å for metals), then converged the lowest candidates, followed each saddle downhill to both its ends by relaxations in short steps, and gave the vibrations, by differences of its forces. Its basis is def2-SVP on H to F, and def2-TZVP on heavier atoms without the main groups' f functions, with diffuse functions on N, chalcogens and halogens. Every structure, vibration and energy here is from DFT or beyond. ", "energies": "Final energies are single points by PySCF, in the def2-TZVPD basis with density fitting, in SMD's continuum of water at 25 °C, with SMD18's radii for Br and I and at least 2 Å for each metal. Elements past Kr have def2's scalar-relativistic core potentials, and there is no other relativity, no spin–orbit coupling and no counterpoise correction. The second continuum is C-PCM, with 1.2 times the van der Waals radii (1.32 Å for H, and at least 2.4 Å for metals) and no surface tensions. The values in a vacuum are on the same structures. There most ions with two or more negative charges don't bind their last electrons, which only the basis holds in. CCSD(T) is a composite estimate of its basis limit in a vacuum, with ωB97M-V's solvation energy added: Hartree–Fock in quadruple zeta, MP2's correlation extrapolated from triple and quadruple zeta (both by PySCF), and Psi4's DLPNO-CCSD(T) less its local MP2 in triple zeta, with its normal cut-offs, but for a tight one on pairs and looser ones on triples. The bases are jun-cc-pV(n+d)Z for H, B to F and Al to Cl, cc-pwCVnZ for the d block, and aug-cc-pwCVnZ less its highest diffuse shell for the heavier p block, with core potentials from Cu on. The d block's outer cores and the heavier p block's d shells are correlated, and other cores are frozen. On 14 small reactions of ours, the local approximation was 0.014 eV (0.6% of their mean size) from canonical CCSD(T) on average, and at most 0.04 eV (3%), and bound every complex a little too weakly.", "charges_and_bond_orders": "Charges, Wiberg's bond orders (both in intrinsic atomic orbitals) and frontier levels are ωB97M-V's in SMD. Atoms are numbered by their lines in that point's own structure, and angles are in degrees.", "free_energies": "A free energy adds to each method's energy the zero-point and thermal terms of a rigid rotor and harmonic oscillator, with Grimme's free-rotor entropy for soft modes, at 1 mol/L. Each state is the lowest arrangement that was found for it, with no symmetry number or entropy of conformers, so values are for one bond. Changes of conformer and of hydrogen bonds, the moves of protons away from an intermediate's centre or within the reactants' and products' complexes, and a metal's uptake of water are all taken to be fast.", "barriers_and_rates": "The barrier is the largest rise in free energy along the path, from the separate reactants, their complex, or any intermediate that is reached before that rise's top. B3LYP-D4, with estimated thermal terms, judges which minima off the path are so reached. But where such a minimum seemed deep enough to raise the barrier, and its way in lay within about 30 kJ/mol of that top, ωB97M-V at 25 °C settles it for all methods. Every method's barrier is along the path that is lowest by ωB97M-V, which needn't be its own lowest. Rates are Eyring's, with no tunnelling or recrossing. The continuum is that of pure water at 25 °C at every temperature, which is a rough stand-in for a hot or concentrated bath, and its own entropy is counted in the energy. Bringing molecules together costs a gas's entropy here, so a barrier from the separate reactants probably grows too fast with temperature, by roughly 15 kJ/mol in 100 K, and these rates give no reliable activation energy."}, "known_errors": "These calculations missed their check against measurements, in every method. On 31 measured rates of molecules in water, ωB97M-V's barriers are 13 kJ/mol (17%) off on average, which is over a hundredfold in rate. It orders 49 of 53 clearly different pairs of molecules' rates rightly, but its differences are about as far off as the measured ones are large. Against 19 etch rates of Si, Ge and their compounds, each taken as one site's barrier, it's 27 kJ/mol (30%) off, and orders only 16 of 21 clear pairs rightly, so it doesn't predict selectivities. Its 22 activation energies are 30 kJ/mol (51%) too low on average. No molecule tested an oxidation, fluoride's attack on Si, or any bond of Si or Ge but Si–O, and nothing tested HfO₂, ZrO₂, a low-k film or any III–V compound but AlN. For Si–Si and Si–H bonds, ωB97M-V's barriers are 4 kJ/mol (5%) off on average against five etch rates of silicon, in baths with no oxidant. In our oxidations by peroxides, ωB97M-V is on average 14 kJ/mol (about 12% of the barrier) above CCSD(T) at 100 highest saddles whose O–O is over 1.7 Å, by up to 49, but on average level with it at 292 shorter ones. So a barrier with a long O–O is probably too high, and its choice between two mechanisms with unlike O–O lengths is unreliable. The products' complex is the lowest oxidised form that was found, which may lie further steps beyond the last saddle. In our own tests, three new searches in place of the one, with an earlier and less thorough way of following them up, moved 102 barriers by 4 kJ/mol (6%) on average, 13 of them by over 10, and by at most 26. Converging and vibrating the structures again in a triple-zeta basis on every atom moved 21 smaller cases' barriers by 1.2 kJ/mol (1.4%) on average, and by at most 4. The forces leave out the grid's response. Adding it, on a finer grid, moved 34 structures' free energies by 0.3 kJ/mol on average (0.4% of a typical barrier), and by at most 3.", "separate_reactants": {"about": "The zero of every level is the cluster alone at 1 mol/L, and the etchant together with its waters at 1 mol/L, each in the continuum.", "cluster": {"centre": "Si2", "centre's_charge": 1.16, "centre's_neighbours": [{"atoms": "Si2–H7", "group": "H, which leaves", "length_ang": 1.481, "bond_order": 0.9, "charge": -0.18}, {"atoms": "Si2–N1", "group": "NH₂", "length_ang": 1.712, "bond_order": 0.89, "charge": -1.04, "hydrogen_bonds_accepted": 0, "angle_from_the_leaving_atom": 108}, {"atoms": "Si2–O3", "group": "OH", "length_ang": 1.674, "bond_order": 0.71, "charge": -0.92, "hydrogen_bonds_accepted": 0, "angle_from_the_leaving_atom": 102}, {"atoms": "Si2–Si4", "group": "SiH₃", "length_ang": 2.35, "bond_order": 0.94, "charge": 0.32, "angle_from_the_leaving_atom": 114}], "highest_filled_eV": -9.771, "lowest_empty_eV": 0.969}, "etchant_with_its_waters": {"molecules": "C₂H₄O₃ + 3 H₂O", "highest_filled_eV": -11.032}}, "mechanism": "oxidation in several steps", "lowest_path_found": [{"point": "the reactants' complex", "molecules": "C₂H₄O₃ + Si₂H₇NO + 3 H₂O", "free_energy_at_25_C_kJ_per_mol": {"ωB97M-V": 28.4, "PBE0-D3(BJ)": 20.6, "r²SCAN-D4": 17.3, "LC-ωPBE-D3(BJ)": 26.7, "ωB97M-V in C-PCM": 36.0}, "energy_without_thermal_terms_by_ωB97M-V_kJ_per_mol": -37.5, "centre": "Si2", "centre's_charge": 1.15, "centre's_neighbours": [{"atoms": "Si2–H5", "group": "H, which leaves", "length_ang": 1.488, "bond_order": 0.87, "charge": -0.18}, {"atoms": "Si2–N1", "group": "NH₃", "length_ang": 1.864, "bond_order": 0.57, "charge": -0.8, "hydrogen_bonds_accepted": 0, "angle_from_the_leaving_atom": 101}, {"atoms": "Si2–O3", "group": "O", "length_ang": 1.592, "bond_order": 0.99, "charge": -1.04, "hydrogen_bonds_accepted": 2, "angle_from_the_leaving_atom": 115}, {"atoms": "Si2–Si4", "group": "SiH₃", "length_ang": 2.355, "bond_order": 0.93, "charge": 0.32, "angle_from_the_leaving_atom": 111}]}, {"point": "saddle 1", "what": "Between the two ends of its descents, Si2–O6 forms.", "unstable_mode_per_cm": "77i", "that_mode_mostly_changes": ["Si2–O6"], "free_energy_at_25_C_kJ_per_mol": {"ωB97M-V": 35.1, "PBE0-D3(BJ)": 34.7, "r²SCAN-D4": 28.2, "LC-ωPBE-D3(BJ)": 36.0, "ωB97M-V in C-PCM": 40.1}, "energy_without_thermal_terms_by_ωB97M-V_kJ_per_mol": -31.7, "centre": "Si2", "centre's_charge": 1.14, "centre's_neighbours": [{"atoms": "Si2–H5", "group": "H, which leaves", "length_ang": 1.502, "bond_order": 0.83, "charge": -0.23}, {"atoms": "Si2–N1", "group": "NH₃", "length_ang": 1.866, "bond_order": 0.58, "charge": -0.78, "hydrogen_bonds_accepted": 0, "angle_from_the_leaving_atom": 94}, {"atoms": "Si2–O3", "group": "OH", "length_ang": 1.654, "bond_order": 0.8, "charge": -0.9, "hydrogen_bonds_accepted": 0, "angle_from_the_leaving_atom": 97}, {"atoms": "Si2–Si4", "group": "SiH₃", "length_ang": 2.354, "bond_order": 0.94, "charge": 0.34, "angle_from_the_leaving_atom": 102}, {"atoms": "Si2–O6", "group": "O(O)", "length_ang": 2.23, "bond_order": 0.23, "charge": -0.52, "hydrogen_bonds_accepted": 2, "angle_from_the_leaving_atom": 171}]}, {"point": "intermediate 1", "what": "an adduct", "molecules": "Si₂C₂H₁₁NO₄ + 3 H₂O", "free_energy_at_25_C_kJ_per_mol": {"ωB97M-V": -9.6, "PBE0-D3(BJ)": -8.4, "r²SCAN-D4": -15.6, "LC-ωPBE-D3(BJ)": -7.5, "ωB97M-V in C-PCM": -8.1}, "energy_without_thermal_terms_by_ωB97M-V_kJ_per_mol": -77.9, "centre": "Si2", "centre's_charge": 1.14, "centre's_neighbours": [{"atoms": "Si2–H5", "group": "H, which leaves", "length_ang": 1.485, "bond_order": 0.84, "charge": -0.2}, {"atoms": "Si2–N1", "group": "NH₃", "length_ang": 1.986, "bond_order": 0.44, "charge": -0.77, "hydrogen_bonds_accepted": 0, "angle_from_the_leaving_atom": 88}, {"atoms": "Si2–O3", "group": "OH", "length_ang": 1.683, "bond_order": 0.71, "charge": -0.9, "hydrogen_bonds_accepted": 1, "angle_from_the_leaving_atom": 120}, {"atoms": "Si2–Si4", "group": "SiH₃", "length_ang": 2.36, "bond_order": 0.92, "charge": 0.32, "angle_from_the_leaving_atom": 123}, {"atoms": "Si2–O6", "group": "O(O)", "length_ang": 1.87, "bond_order": 0.47, "charge": -0.52, "hydrogen_bonds_accepted": 1, "angle_from_the_leaving_atom": 82}]}, {"point": "saddle 2", "what": "Between the two ends of its descents, H5–O6 forms, Si2–H5 breaks and O6–O7 breaks.", "unstable_mode_per_cm": "592i", "that_mode_mostly_changes": ["H5–O6", "O6–O7"], "free_energy_at_25_C_kJ_per_mol": {"ωB97M-V": 46.7, "PBE0-D3(BJ)": 27.1, "r²SCAN-D4": -6.9, "LC-ωPBE-D3(BJ)": 62.4, "ωB97M-V in C-PCM": 51.4}, "energy_without_thermal_terms_by_ωB97M-V_kJ_per_mol": -17.0, "centre": "Si2", "centre's_charge": 1.25, "centre's_neighbours": [{"atoms": "Si2–H5", "group": "H, which leaves", "length_ang": 1.582, "bond_order": 0.57, "charge": -0.16}, {"atoms": "Si2–N1", "group": "NH₃", "length_ang": 1.942, "bond_order": 0.46, "charge": -0.76, "hydrogen_bonds_accepted": 0, "angle_from_the_leaving_atom": 160}, {"atoms": "Si2–O3", "group": "OH", "length_ang": 1.664, "bond_order": 0.72, "charge": -0.91, "hydrogen_bonds_accepted": 1, "angle_from_the_leaving_atom": 98}, {"atoms": "Si2–Si4", "group": "SiH₃", "length_ang": 2.355, "bond_order": 0.9, "charge": 0.31, "angle_from_the_leaving_atom": 95}, {"atoms": "Si2–O6", "group": "O(O)", "length_ang": 1.698, "bond_order": 0.68, "charge": -0.55, "hydrogen_bonds_accepted": 0, "angle_from_the_leaving_atom": 66}], "other_changing_bonds": [{"atoms": "H5–O6", "length_ang": 1.777, "bond_order": 0.19}, {"atoms": "O6–O7", "length_ang": 1.677, "bond_order": 0.68}]}, {"point": "the products' complex", "molecules": "Si₂C₂H₁₁NO₄ + 3 H₂O", "free_energy_at_25_C_kJ_per_mol": {"ωB97M-V": -457.9, "PBE0-D3(BJ)": -454.3, "r²SCAN-D4": -454.4, "LC-ωPBE-D3(BJ)": -462.1, "ωB97M-V in C-PCM": -453.9}, "energy_without_thermal_terms_by_ωB97M-V_kJ_per_mol": -534.4, "centre": "Si2", "centre's_charge": 1.47, "centre's_neighbours": [{"atoms": "Si2–H5", "group": "H(O), which leaves", "length_ang": 2.249, "bond_order": 0, "charge": 0.42}, {"atoms": "Si2–N1", "group": "NH₃", "length_ang": 1.956, "bond_order": 0.46, "charge": -0.77, "hydrogen_bonds_accepted": 0}, {"atoms": "Si2–O3", "group": "OH", "length_ang": 1.664, "bond_order": 0.73, "charge": -0.89, "hydrogen_bonds_accepted": 1}, {"atoms": "Si2–Si4", "group": "SiH₃", "length_ang": 2.349, "bond_order": 0.89, "charge": 0.3}, {"atoms": "Si2–O6", "group": "OH", "length_ang": 1.678, "bond_order": 0.7, "charge": -0.88, "hydrogen_bonds_accepted": 1}, {"atoms": "Si2–O7", "group": "O(C)", "length_ang": 1.889, "bond_order": 0.44, "charge": -0.66, "hydrogen_bonds_accepted": 0}], "imaginary_modes_counted_as_real_per_cm": ["16i"]}], "ways_into_side_wells": [{"from": "the reactants' complex", "to": "an adduct", "point": "saddle 3", "what": "Between the two ends of its descents, Si2–O13 forms, H16 moves from O11 to O3, H24 moves from O6 to O11 and H29 moves from O13 to O6.", "unstable_mode_per_cm": "711i", "that_mode_mostly_changes": ["O3–H16", "O11–H16"], "free_energy_at_25_C_kJ_per_mol": {"ωB97M-V": 59.4, "PBE0-D3(BJ)": 54.1, "r²SCAN-D4": 43.8, "LC-ωPBE-D3(BJ)": 57.5, "ωB97M-V in C-PCM": 65.6}, "energy_without_thermal_terms_by_ωB97M-V_kJ_per_mol": 2.6, "centre": "Si2", "centre's_charge": 1.15, "centre's_neighbours": [{"atoms": "Si2–H5", "group": "H, which leaves", "length_ang": 1.481, "bond_order": 0.85, "charge": -0.21}, {"atoms": "Si2–N1", "group": "NH₃", "length_ang": 1.964, "bond_order": 0.46, "charge": -0.77, "hydrogen_bonds_accepted": 0, "angle_from_the_leaving_atom": 92}, {"atoms": "Si2–O3", "group": "O", "length_ang": 1.605, "bond_order": 0.92, "charge": -1.04, "hydrogen_bonds_accepted": 1, "angle_from_the_leaving_atom": 120}, {"atoms": "Si2–Si4", "group": "SiH₃", "length_ang": 2.355, "bond_order": 0.92, "charge": 0.31, "angle_from_the_leaving_atom": 117}, {"atoms": "Si2–O13", "group": "OH₂", "length_ang": 2.259, "bond_order": 0.24, "charge": -0.73, "hydrogen_bonds_accepted": 0, "angle_from_the_leaving_atom": 80}], "other_changing_bonds": [{"atoms": "O3–H16", "length_ang": 1.235, "bond_order": 0.4}, {"atoms": "O6–H24", "length_ang": 1.06, "bond_order": 0.6}, {"atoms": "O11–H16", "length_ang": 1.18, "bond_order": 0.46}, {"atoms": "O11–H24", "length_ang": 1.443, "bond_order": 0.25}]}, {"from": "intermediate 1", "to": "an adduct", "point": "saddle 4", "what": "Between the two ends of its descents, Si2–O13 forms, Si2–O6 breaks and H29 moves from O13 to O6.", "unstable_mode_per_cm": "36i", "that_mode_mostly_changes": ["Si2–O6"], "free_energy_at_25_C_kJ_per_mol": {"ωB97M-V": 54.8, "PBE0-D3(BJ)": 54.6, "r²SCAN-D4": 45.9, "LC-ωPBE-D3(BJ)": 53.0, "ωB97M-V in C-PCM": 67.6}, "energy_without_thermal_terms_by_ωB97M-V_kJ_per_mol": -0.9, "centre": "Si2", "centre's_charge": 1.15, "centre's_neighbours": [{"atoms": "Si2–H5", "group": "H, which leaves", "length_ang": 1.476, "bond_order": 0.9, "charge": -0.15}, {"atoms": "Si2–N1", "group": "NH₃", "length_ang": 1.876, "bond_order": 0.57, "charge": -0.77, "hydrogen_bonds_accepted": 0, "angle_from_the_leaving_atom": 100}, {"atoms": "Si2–O3", "group": "OH", "length_ang": 1.623, "bond_order": 0.85, "charge": -0.92, "hydrogen_bonds_accepted": 0, "angle_from_the_leaving_atom": 112}, {"atoms": "Si2–Si4", "group": "SiH₃", "length_ang": 2.349, "bond_order": 0.95, "charge": 0.37, "angle_from_the_leaving_atom": 116}, {"atoms": "Si2–O6", "group": "O(O)", "length_ang": 3.364, "bond_order": 0, "charge": -0.54, "hydrogen_bonds_accepted": 3, "angle_from_the_leaving_atom": 97}, {"atoms": "Si2–O13", "group": "OH₂", "length_ang": 3.689, "bond_order": 0, "charge": -0.86, "hydrogen_bonds_accepted": 0, "angle_from_the_leaving_atom": 53}]}, {"from": "the reactants' complex", "to": "an adduct", "point": "saddle 5", "what": "Between the two ends of its descents, Si2–O13 forms, H16 moves from O11 to O3 and H24 moves from O6 to O11.", "unstable_mode_per_cm": "610i", "that_mode_mostly_changes": ["O11–H16", "O3–H16"], "free_energy_at_25_C_kJ_per_mol": {"ωB97M-V": 53.8, "PBE0-D3(BJ)": 48.2, "r²SCAN-D4": 39.0, "LC-ωPBE-D3(BJ)": 50.9, "ωB97M-V in C-PCM": 62.1}, "energy_without_thermal_terms_by_ωB97M-V_kJ_per_mol": 0.4, "centre": "Si2", "centre's_charge": 1.14, "centre's_neighbours": [{"atoms": "Si2–H5", "group": "H, which leaves", "length_ang": 1.479, "bond_order": 0.87, "charge": -0.19}, {"atoms": "Si2–N1", "group": "NH₃", "length_ang": 1.921, "bond_order": 0.51, "charge": -0.77, "hydrogen_bonds_accepted": 0, "angle_from_the_leaving_atom": 96}, {"atoms": "Si2–O3", "group": "OH", "length_ang": 1.607, "bond_order": 0.91, "charge": -1.01, "hydrogen_bonds_accepted": 0, "angle_from_the_leaving_atom": 118}, {"atoms": "Si2–Si4", "group": "SiH₃", "length_ang": 2.345, "bond_order": 0.94, "charge": 0.35, "angle_from_the_leaving_atom": 115}, {"atoms": "Si2–O13", "group": "OH₂", "length_ang": 2.515, "bond_order": 0.15, "charge": -0.76, "hydrogen_bonds_accepted": 0, "angle_from_the_leaving_atom": 78}], "other_changing_bonds": [{"atoms": "O3–H16", "length_ang": 1.153, "bond_order": 0.47}, {"atoms": "O6–H24", "length_ang": 1.066, "bond_order": 0.59}, {"atoms": "O11–H16", "length_ang": 1.271, "bond_order": 0.38}, {"atoms": "O11–H24", "length_ang": 1.43, "bond_order": 0.26}]}], "net_reaction": {"about": "That bond's reaction with the neutral reagent, between separate molecules in the continuum with no explicit water, each at 1 mol/L but for water, which is pure. The path's own products may differ from these, as by taking up water. Against eight measured equilibria, ωB97M-V's net reactions are 28 kJ/mol (109%) too favourable for the four in which HF replaces a borate's OH, and 6 (47%) off on average for the rest.", "smiles": "CC(=O)OO + N[SiH](O)[SiH3] >> CC(=O)O + N[Si](O)(O)[SiH3]", "free_energy_at_25_C_kJ_per_mol": {"ωB97M-V": -447.1, "PBE0-D3(BJ)": -438.2, "r²SCAN-D4": -436.1, "LC-ωPBE-D3(BJ)": -447.9, "CCSD(T)": -455.9, "ωB97M-V in C-PCM": -442.8}, "energy_without_thermal_terms_by_ωB97M-V_kJ_per_mol": -456.3}, "starts_in_the_search": 8146, "series": ["Si(SiH₃)(OH)R–H, in which what changes is the group R on the centre", "Si(SiH₃)(NH₂)(OH)–H with each etchant"], "structures_ang": {"the separate cluster": ["N -0.739 -1.439 0.769", "Si -0.156 -0.535 -0.562", "O -1.309 0.124 -1.582", "Si 1.218 1.164 0.304", "H -1.067 -0.982 1.619", "H -1.198 -2.340 0.639", "H 0.556 -1.468 -1.465", "H -1.874 0.830 -1.233", "H 2.437 0.593 0.938", "H 0.485 1.947 1.337", "H 1.648 2.105 -0.766"], "the reactants' complex": ["N -0.688 -2.066 0.228", "Si -1.792 -0.584 -0.009", "O -1.313 0.528 1.025", "Si -1.593 -0.032 -2.290", "H -3.128 -1.170 0.284", "O 0.504 2.231 0.720", "O 0.504 2.565 -0.670", "C 1.541 2.034 -1.351", "C 1.579 2.568 -2.751", "O 2.338 1.255 -0.866", "O 1.901 -0.962 0.872", "O -0.999 -2.831 2.985", "O 0.187 -0.357 3.048", "H -0.857 -2.510 1.159", "H -0.798 -2.795 -0.488", "H -0.267 1.524 0.790", "H -2.241 1.279 -2.557", "H -0.163 0.055 -2.685", "H -2.249 -1.067 -3.133", "H 2.025 -0.138 0.359", "H 1.920 1.774 -3.428", "H 2.313 3.390 -2.776", "H 0.603 2.956 -3.066", "H 1.486 -0.676 1.713", "H 0.314 -1.771 0.248", "H -0.535 -1.985 3.196", "H -0.399 -3.532 3.281", "H 0.240 0.270 3.784", "H -0.434 0.047 2.377"], "saddle 1": ["N -0.853 1.324 -1.797", "Si 0.040 1.776 -0.222", "O -0.877 1.652 1.149", "Si 2.380 1.536 -0.313", "H -0.139 3.254 -0.413", "O 0.026 -0.453 -0.159", "O 1.050 -1.051 0.644", "C 0.747 -1.157 1.945", "C 1.843 -1.836 2.708", "O -0.289 -0.731 2.429", "O -3.477 0.443 -1.236", "O -2.360 -1.722 0.002", "O 0.400 -1.295 -2.699", "H -0.885 2.126 -2.438", "H -0.439 0.530 -2.314", "H -0.863 0.768 1.578", "H 2.939 1.275 1.040", "H 2.815 0.451 -1.229", "H 2.967 2.815 -0.799", "H -2.604 -1.821 0.934", "H 2.647 -2.188 2.050", "H 2.247 -1.120 3.440", "H 1.410 -2.681 3.264", "H -3.190 -0.360 -0.731", "H 1.327 -1.150 -2.943", "H -1.457 -1.309 0.018", "H -3.921 1.006 -0.584", "H 0.369 -1.139 -1.722", "H -1.853 1.059 -1.602"], "intermediate 1": ["N -0.312 -2.708 0.410", "Si -0.550 -0.828 -0.186", "O 1.044 -0.565 0.287", "Si -0.935 -1.382 -2.447", "H -1.642 -0.706 0.813", "O -0.928 0.987 -0.429", "O -0.440 1.606 -1.639", "C 0.780 2.165 -1.538", "C 1.112 2.946 -2.772", "O 1.493 2.044 -0.558", "O 0.879 0.072 3.060", "O -0.647 2.230 2.088", "O -0.353 -2.388 3.354", "H -0.214 -2.731 1.442", "H -1.124 -3.291 0.182", "H 1.341 0.351 0.107", "H -2.122 -0.674 -2.996", "H 0.243 -1.019 -3.281", "H -1.159 -2.845 -2.614", "H 0.299 0.845 2.869", "H 0.475 2.663 -3.619", "H 2.173 2.798 -3.015", "H 0.952 4.013 -2.546", "H 0.053 -1.487 3.365", "H 0.510 -3.171 0.008", "H -0.745 1.911 1.163", "H -1.555 2.310 2.418", "H 0.226 -2.929 3.911", "H 1.147 -0.216 2.163"], "saddle 2": ["N -0.747 1.814 -0.578", "Si 0.966 0.972 -0.215", "O 0.750 0.019 -1.562", "Si 2.313 2.888 -0.464", "H 2.080 0.106 0.500", "O 0.548 0.432 1.339", "O -0.894 0.977 1.999", "C -1.755 0.004 2.187", "C -2.966 0.459 2.968", "O -1.612 -1.152 1.796", "O 2.489 -1.989 -1.968", "O 0.724 -3.854 -1.017", "O -1.221 -1.924 -0.888", "H -1.527 1.146 -0.581", "H -0.996 2.546 0.096", "H 1.445 -0.676 -1.732", "H 1.673 3.989 -1.238", "H 2.678 3.419 0.878", "H 3.572 2.504 -1.159", "H 0.444 -4.545 -1.636", "H -2.877 0.051 3.989", "H -3.039 1.552 3.024", "H -3.867 0.034 2.504", "H 1.909 -2.743 -1.688", "H -1.346 -1.677 0.053", "H -0.047 -3.234 -0.954", "H 2.675 -2.144 -2.906", "H -0.633 -1.222 -1.238", "H -0.738 2.250 -1.508"], "the products' complex": ["N -0.811 -1.803 0.870", "Si -0.411 -0.393 -0.425", "O 1.161 -0.391 0.121", "Si -1.012 -1.653 -2.313", "H -1.735 1.394 -0.090", "O -1.565 0.547 0.351", "O -0.130 1.033 -1.631", "C 0.954 1.593 -2.086", "C 0.736 2.606 -3.177", "O 2.089 1.314 -1.662", "O -0.189 -1.099 3.713", "O -1.503 1.261 3.043", "O 2.333 -0.768 2.568", "H -0.253 -2.644 0.693", "H -0.625 -1.538 1.856", "H 1.738 0.203 -0.426", "H 0.113 -1.646 -3.289", "H -1.346 -3.073 -2.014", "H -2.194 -1.044 -2.983", "H -0.609 -0.218 3.585", "H 1.683 3.064 -3.486", "H 0.038 3.380 -2.823", "H 0.262 2.108 -4.038", "H 2.854 -1.584 2.540", "H -1.794 -2.093 0.829", "H -1.524 1.043 2.083", "H -0.951 2.055 3.105", "H 1.947 -0.677 1.663", "H 0.744 -0.977 3.425"], "saddle 3": ["N -1.023 -2.871 -1.569", "Si 0.115 -1.839 -0.345", "O -1.099 -1.134 0.432", "Si 1.288 -0.731 -2.061", "H 0.731 -3.072 0.200", "O 0.899 1.825 1.247", "O 0.439 2.010 -0.095", "C -0.320 3.119 -0.259", "C -0.694 3.285 -1.702", "O -0.628 3.859 0.651", "O -0.925 0.448 2.248", "O 0.663 -1.252 3.599", "O 1.645 -0.942 1.054", "H -1.663 -3.469 -1.031", "H -0.500 -3.493 -2.197", "H -1.030 -0.320 1.358", "H 0.337 0.045 -2.905", "H 2.351 0.185 -1.581", "H 1.926 -1.748 -2.947", "H -1.781 0.865 2.418", "H -0.151 4.159 -2.095", "H -1.772 3.494 -1.764", "H -0.440 2.400 -2.298", "H 0.084 1.326 1.707", "H -1.617 -2.278 -2.160", "H 0.208 -2.090 3.773", "H -0.043 -0.633 3.278", "H 1.396 -1.186 1.982", "H 1.605 0.038 1.059"], "saddle 4": ["N -1.990 -3.579 -1.214", "Si -0.913 -2.348 -0.296", "O -1.937 -1.730 0.803", "Si -0.044 -0.916 -1.943", "H 0.058 -3.271 0.324", "O 0.473 0.525 0.773", "O 1.454 1.355 0.135", "C 1.014 2.555 -0.248", "C 2.098 3.341 -0.932", "O -0.127 2.950 -0.067", "O -2.152 0.857 0.926", "O 0.542 1.423 3.322", "O 2.078 -1.435 1.663", "H -2.422 -4.262 -0.576", "H -1.461 -4.125 -1.910", "H -2.103 -0.733 0.837", "H -0.749 0.384 -1.958", "H 1.414 -0.750 -1.763", "H -0.276 -1.592 -3.251", "H -2.590 1.255 0.159", "H 3.061 2.817 -0.920", "H 2.193 4.318 -0.434", "H 1.789 3.522 -1.974", "H -1.174 0.989 0.773", "H -2.765 -3.130 -1.724", "H 0.050 2.257 3.316", "H 0.503 1.103 2.380", "H 2.490 -1.076 2.461", "H 1.483 -0.704 1.336"], "saddle 5": ["N -1.397 -2.966 -1.002", "Si -0.161 -1.649 -0.347", "O -1.201 -0.494 0.061", "Si 1.222 -1.395 -2.224", "H 0.394 -2.487 0.739", "O 0.029 2.729 1.892", "O 0.476 2.553 0.543", "C -0.460 2.864 -0.389", "C 0.085 2.663 -1.770", "O -1.578 3.238 -0.110", "O -1.090 0.530 2.256", "O 1.131 -0.545 3.230", "O 1.687 -0.197 0.547", "H -2.071 -3.239 -0.274", "H -0.940 -3.833 -1.315", "H -1.173 -0.008 1.107", "H 0.567 -1.925 -3.453", "H 1.566 0.028 -2.457", "H 2.475 -2.166 -2.010", "H -1.966 0.591 2.661", "H 1.165 2.472 -1.766", "H -0.145 3.555 -2.371", "H -0.435 1.802 -2.218", "H -0.478 1.811 2.081", "H -1.953 -2.624 -1.796", "H 0.219 -0.207 2.998", "H 1.011 -1.483 3.442", "H 1.612 -0.345 1.522", "H 1.408 0.727 0.423"]}, "run_times": ["search by a learned potential (OrbMol-v2) plus a model of solvation (29 atoms): 740 s on 32 vCPUs (Intel Xeon).", "convergence of saddles, with the descents to their ends, by B3LYP-D4 in C-PCM water, in PySCF, 6 runs (29 atoms): 365 to 1,328 s each on 8 vCPUs (AMD EPYC, Intel Xeon).", "relaxation of the lowest candidates by B3LYP-D4 in C-PCM water, in PySCF, 3 runs (29 atoms): 385 to 504 s each on 8 vCPUs (AMD EPYC).", "vibrations by B3LYP-D4 in C-PCM water, in PySCF, 8 runs (29 atoms): 504 to 727 s each on 32 vCPUs (AMD EPYC).", "def2-TZVPD single points in PySCF, in four functionals in SMD water, and in ωB97M-V also in C-PCM and a vacuum, 15 runs (8 to 29 atoms): 44 to 1,542 s each on 4 vCPUs (AMD EPYC, Intel Xeon).", "search by a learned potential (OrbMol-v2) plus a model of solvation, 5 runs (11 to 18 atoms): 42 to 634 s each on 16 vCPUs (AMD EPYC).", "relaxation of the lowest candidates by B3LYP-D4 in C-PCM water, in PySCF, 6 runs (8 to 18 atoms): 30 to 246 s each on 4 vCPUs (AMD EPYC).", "vibrations by B3LYP-D4 in C-PCM water, in PySCF, 5 runs (8 to 12 atoms): 50 to 168 s each on 4 vCPUs (AMD EPYC).", "vibrations by B3LYP-D4 in C-PCM water, in PySCF (18 atoms): 214 s on 16 vCPUs (AMD EPYC).", "search by a learned potential (OrbMol-v2) plus a model of solvation, 2 runs (8 to 9 atoms): 22 to 279 s each on 4 vCPUs (AMD EPYC)."]}